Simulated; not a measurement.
{"material": "amorphous SiO₂/largely crystalline HfO₂ with an oxide layer of 50% Mg and 50% W, at 3.6×10¹⁴ cations/cm²", "family": "thinner and thicker dipole layers between amorphous silica and largely crystalline hafnia", "design": {"dopant": "Mg", "codopant": "W", "share": 50, "cations": 4}, "added_cations_1e14_per_cm2": {"Mg": 1.81, "W": 1.81}, "method": "Learned potentials made this structure. NEP89 quenched the two films, and PET-MAD relaxed them, and then, with every mass set to 25 u, melted the middle of the stack at 5000 K, held it at 3200 K for 4.5 ps, cooled it to 1400 K in 9 ps and then to 100 K, and relaxed it. r²SCAN at 500 eV (PAW, Γ point, dipole correction) then relaxed it for up to 12 steps, towards 0.12 eV/Å. Atoms tagged 0 stayed where the potentials put them, and those tagged 2 moved as one body. The undoped stacks' and crystalline oxides' values were calculated beforehand in the DFT code, with the same PAW files. A threshold shift is the vacuum step of a blank, which is the same stack with a layer of HfO₂, less this stack's. The blank's layer has as many cations as this one. What HSE06 adds to the blank is taken from a blank with eight. No cell was tested for whether bonds still join the silica to the hafnia.", "check_against_measurements": "At this dose the method failed its check. With La, Al and Y, mean shifts from the blank were 0.165 V off, where predicting no shift gives 0.166, though the three came out in the measured order. From the stack with no layer, which wasn't the check's zero, they were 0.05 V off. The measured values were interpolated or scaled from other doses, and the other elements and quantities are unchecked at this one. Measured with Mg alone, in other stacks: −0.2 V (Ritzenthaler et al., ICICDT 2015) and −0.5 V (Sato et al., VLSI Symposium 2008), both at unknown doses. No measured shift was compared for W.", "limits": "There is no silicon channel, gate metal or fixed charge, and the layer was put at the interface by hand. The potentials have no explicit long-range electrostatics. PET-MAD's energies favour large dipoles more than r²SCAN's do, so it probably exaggerates differences between layers. The slab's free faces can set its gap. The melt's height is fixed by an assumed volume for each oxide, which the added thickness mostly repeats.", "note": "This is one small glass. Its step scatters from glass to glass by 0.6 to 1.2 V, depending on the layer, so only the mean of many is a prediction. A state's shares are as the DFT code divides it among the atoms, and another division would give other shares.", "zero_of_the_shifts": "The blank only adds HfO₂ to HfO₂, which should shift nothing, yet its vacuum step lies 0.21 ± 0.05 V from that of the stack with no layer, for an unknown cause. So the zero of these shifts is unsure by about that much, and those from the blank were mostly more negative than the measured ones.", "threshold_shift_of_all_cells_V": {"mean": -0.209, "standard_error": 0.069, "cells": 128, "mean_from_the_stack_with_no_layer": 0.004}, "r2SCAN": {"vacuum_step_hafnia_less_silica_eV": -0.877, "slab_gap_eV": 3.506, "highest_filled_state_shares": {"O": 0.93, "Si": 0.0, "Hf": 0.05, "Mg": 0.01, "W": 0.0}, "lowest_empty_state_shares": {"O": 0.39, "Si": 0.0, "Hf": 0.09, "Mg": 0.0, "W": 0.52}, "threshold_shift_V": -0.694, "largest_force_left_eV_per_angstrom": 0.102, "dopants": {"Mg": {"effective_coordination_number": 3.84, "oxygen_bond_angstrom": 2.017, "share_of_its_oxygens_on_Si": 0.5, "share_of_its_oxygens_on_Hf": 0.5}, "W": {"effective_coordination_number": 4.05, "oxygen_bond_angstrom": 1.798, "share_of_its_oxygens_on_Si": 0.0, "share_of_its_oxygens_on_Hf": 0.75}}, "Si_O_Si_bridges": 46, "oxygens_on_one_Si": 4, "O_O_bonds": 0}, "structure_from_the_learned_potentials": {"cell_angstrom": [10.5, 10.5, 28.0], "elements": "O O O O O Si Si O O O O O O O Si O O Si O O O Si Si Si Si O O Si O O O Si O Si O O O O O O O Si O O O Si O Si O O Si Si O O Si O Si O O Si Si O O O Si O Si O O Si O Si Hf Hf Hf Hf Hf O O O O Hf O O Hf O Hf Hf Hf O O O O Hf O Hf O O O O O O O O O O O O O O O Hf Hf O Hf O Hf O O O Hf O Hf O O O O Hf O Hf O Hf Hf Hf O O O O O O O O O Hf O O O O O Mg O W Mg W O O", "tags": "111011110011111000011110100010110000011011011000010000010010110001100001212121212122212122111222111222212211211212212212111122111111212212212211111111111111", "positions_angstrom": [[3.115, 8.815, 12.539], [2.261, 7.65, 10.377], [2.199, 4.662, 10.05], [6.349, 4.383, 5.758], [6.857, 9.002, 9.208], [3.266, 7.463, 11.629], [2.221, 4.653, 11.67], [4.77, 7.534, 11.082], [3.03, 7.819, 6.11], [0.044, 4.913, 8.488], [10.35, 0.154, 10.161], [7.982, 3.986, 11.892], [9.231, 1.806, 11.883], [5.969, 5.518, 12.008], [2.946, 10.336, 11.914], [4.617, 9.996, 6.278], [5.6, 1.878, 5.764], [1.66, 4.864, 8.544], [2.139, 3.711, 7.512], [2.914, 6.016, 12.266], [7.38, 7.694, 11.478], [6.636, 4.248, 12.758], [2.466, 8.914, 9.386], [7.954, 4.515, 6.022], [6.161, 6.736, 10.98], [3.749, 8.804, 8.459], [10.024, 2.492, 7.444], [2.183, 3.877, 5.891], [7.003, 2.523, 9.888], [4.959, 3.397, 7.837], [4.762, 1.205, 17.465], [8.286, 2.794, 10.882], [3.728, 3.622, 5.461], [8.817, 10.15, 6.158], [9.662, 0.844, 5.426], [1.021, 2.878, 5.296], [1.15, 9.013, 8.457], [5.633, 2.994, 12.524], [6.452, 6.46, 9.386], [2.187, 6.271, 7.949], [0.809, 4.45, 12.403], [4.356, 2.387, 11.762], [5.723, 0.973, 8.237], [9.332, 8.424, 9.803], [2.68, 10.218, 10.325], [6.803, 7.678, 8.309], [1.872, 5.429, 5.483], [10.202, 9.527, 8.94], [5.679, 7.827, 7.14], [4.234, 0.817, 12.141], [5.149, 3.364, 6.209], [10.038, 2.383, 5.816], [9.385, 9.998, 7.659], [8.171, 4.303, 7.637], [5.798, 0.552, 6.654], [4.464, 2.48, 10.154], [9.48, 3.697, 8.385], [8.848, 3.365, 5.276], [9.836, 9.876, 12.838], [4.233, 8.568, 6.945], [7.887, 8.836, 10.453], [9.445, 3.179, 9.871], [7.244, 10.468, 6.275], [8.555, 5.945, 5.505], [9.135, 7.288, 6.225], [3.001, 3.257, 12.109], [5.586, 2.386, 9.012], [8.223, 7.359, 7.584], [0.26, 7.228, 6.402], [1.817, 6.752, 6.438], [8.934, 8.699, 5.423], [9.444, 0.202, 11.555], [0.887, 1.361, 22.288], [4.65, 4.881, 18.6], [3.481, 3.111, 21.203], [10.194, 8.676, 18.496], [8.73, 6.611, 21.18], [9.65, 2.21, 16.683], [2.365, 4.86, 20.908], [8.945, 3.174, 19.077], [7.61, 4.862, 20.895], [0.956, 3.004, 16.31], [4.852, 3.115, 22.677], [7.294, 10.105, 22.713], [6.146, 1.36, 22.299], [0.86, 10.357, 18.441], [3.482, 6.613, 21.2], [8.338, 3.66, 15.676], [8.728, 10.111, 21.179], [2.038, 3.109, 22.724], [10.088, 4.077, 14.956], [1.129, 7.367, 17.891], [6.414, 7.097, 15.534], [6.147, 4.861, 22.297], [10.096, 3.111, 22.655], [0.891, 4.858, 22.29], [0.713, 9.653, 15.307], [8.401, 5.129, 17.042], [5.879, 3.879, 17.264], [4.891, 1.367, 20.718], [4.892, 8.361, 20.716], [7.295, 6.611, 22.711], [2.037, 6.611, 22.717], [6.0, 6.506, 18.466], [7.611, 8.36, 20.892], [10.138, 1.364, 20.698], [7.452, 9.589, 14.719], [6.141, 8.912, 17.398], [10.139, 8.365, 20.7], [1.718, 6.374, 15.152], [4.327, 2.712, 15.067], [6.148, 8.358, 22.295], [7.469, 7.032, 17.162], [7.295, 3.112, 22.713], [0.89, 8.362, 22.288], [3.531, 6.565, 19.099], [3.48, 10.114, 21.199], [4.851, 10.114, 22.671], [2.318, 1.375, 16.589], [2.036, 10.112, 22.721], [2.829, 1.278, 18.48], [9.038, 8.346, 16.852], [5.771, 8.987, 15.415], [3.579, 9.946, 19.066], [10.097, 6.612, 22.654], [4.851, 6.613, 22.676], [1.102, 2.501, 18.444], [4.638, 8.262, 18.568], [4.065, 9.995, 14.982], [2.2, 0.295, 14.854], [3.665, 3.116, 19.079], [9.832, 4.916, 18.571], [8.728, 3.112, 21.18], [9.931, 1.357, 18.583], [2.363, 1.363, 20.905], [10.139, 4.859, 20.702], [7.083, 1.938, 15.703], [2.366, 8.365, 20.907], [4.889, 4.866, 20.717], [8.858, 10.162, 19.055], [10.095, 10.117, 22.653], [7.61, 1.36, 20.902], [3.4, 5.015, 16.971], [9.412, 8.957, 14.624], [9.575, 7.165, 14.111], [0.852, 4.892, 17.289], [7.104, 4.359, 14.283], [9.028, 6.72, 19.014], [3.601, 7.773, 16.782], [0.186, 5.651, 13.924], [7.928, 10.29, 11.116], [2.297, 6.472, 16.793], [0.839, 2.448, 12.763], [5.451, 2.377, 16.326], [1.353, 2.19, 14.559], [1.786, 0.569, 12.743]]}, "structure_after_r2SCAN": {"cell_angstrom": [10.5, 10.5, 28.0], "elements": "O O O O O Si Si O O O O O O O Si O O Si O O O Si Si Si Si O O Si O O O Si O Si O O O O O O O Si O O O Si O Si O O Si Si O O Si O Si O O Si Si O O O Si O Si O O Si O Si Hf Hf Hf Hf Hf O O O O Hf O O Hf O Hf Hf Hf O O O O Hf O Hf O O O O O O O O O O O O O O O Hf Hf O Hf O Hf O O O Hf O Hf O O O O Hf O Hf O Hf Hf Hf O O O O O O O O O Hf O O O O O Mg O W Mg W O O", "tags": "111011110011111000011110100010110000011011011000010000010010110001100001212121212122212122111222111222212211211212212212111122111111212212212211111111111111", "positions_angstrom": [[3.007, 8.806, 12.57], [2.246, 7.642, 10.364], [2.142, 4.678, 10.068], [6.349, 4.383, 5.758], [6.854, 9.016, 9.176], [3.215, 7.474, 11.648], [2.121, 4.684, 11.695], [4.728, 7.607, 11.12], [3.03, 7.819, 6.11], [0.044, 4.913, 8.488], [10.332, 0.154, 10.161], [7.88, 3.924, 11.982], [9.209, 1.813, 11.856], [5.873, 5.492, 11.856], [2.842, 10.337, 11.972], [4.617, 9.996, 6.278], [5.6, 1.878, 5.764], [1.66, 4.864, 8.544], [2.139, 3.711, 7.512], [2.877, 6.018, 12.27], [7.329, 7.716, 11.441], [6.467, 4.267, 12.71], [2.463, 8.919, 9.396], [7.954, 4.515, 6.022], [6.095, 6.782, 10.946], [3.749, 8.804, 8.459], [10.024, 2.492, 7.444], [2.183, 3.877, 5.891], [6.934, 2.532, 9.921], [4.959, 3.397, 7.837], [4.249, 1.378, 17.523], [8.222, 2.801, 10.901], [3.728, 3.622, 5.461], [8.817, 10.15, 6.158], [9.662, 0.844, 5.426], [1.021, 2.878, 5.296], [1.15, 9.013, 8.457], [5.473, 3.011, 12.516], [6.391, 6.48, 9.363], [2.187, 6.271, 7.949], [0.698, 4.517, 12.426], [4.218, 2.382, 11.745], [5.723, 0.973, 8.237], [9.319, 8.431, 9.805], [2.632, 10.203, 10.365], [6.803, 7.678, 8.309], [1.872, 5.429, 5.483], [10.202, 9.527, 8.94], [5.679, 7.827, 7.14], [4.122, 0.827, 12.166], [5.149, 3.364, 6.209], [10.038, 2.383, 5.816], [9.385, 9.998, 7.659], [8.171, 4.303, 7.637], [5.798, 0.552, 6.654], [4.38, 2.451, 10.135], [9.48, 3.697, 8.385], [8.848, 3.365, 5.276], [9.683, 9.847, 12.834], [4.233, 8.568, 6.945], [7.867, 8.857, 10.434], [9.364, 3.239, 9.886], [7.244, 10.468, 6.275], [8.555, 5.945, 5.505], [9.135, 7.288, 6.225], [2.852, 3.243, 12.084], [5.539, 2.376, 9.025], [8.223, 7.359, 7.584], [0.26, 7.228, 6.402], [1.817, 6.752, 6.438], [8.934, 8.699, 5.423], [9.401, 0.202, 11.545], [0.216, 1.513, 22.304], [4.045, 5.037, 18.624], [2.811, 3.263, 21.219], [9.559, 8.802, 18.528], [8.059, 6.763, 21.196], [9.11, 2.291, 16.68], [1.694, 5.012, 20.923], [8.36, 3.335, 19.074], [6.939, 5.014, 20.911], [0.429, 3.053, 16.313], [4.181, 3.267, 22.692], [6.624, 10.257, 22.729], [5.476, 1.511, 22.315], [0.215, 10.442, 18.444], [2.812, 6.765, 21.216], [7.881, 3.766, 15.689], [8.057, 10.263, 21.195], [1.368, 3.261, 22.74], [9.637, 4.156, 14.962], [0.426, 7.348, 18.038], [5.923, 7.31, 15.495], [5.476, 5.013, 22.312], [9.426, 3.263, 22.671], [0.22, 5.01, 22.306], [0.339, 9.659, 15.335], [7.859, 5.266, 17.013], [5.278, 4.042, 17.292], [4.221, 1.519, 20.733], [4.221, 8.513, 20.732], [6.625, 6.763, 22.726], [1.366, 6.763, 22.732], [5.369, 6.656, 18.44], [6.94, 8.512, 20.908], [9.468, 1.516, 20.714], [7.131, 9.77, 14.662], [5.604, 9.052, 17.411], [9.469, 8.517, 20.716], [1.145, 6.488, 15.24], [3.75, 2.86, 15.101], [5.477, 8.51, 22.31], [6.897, 7.157, 17.171], [6.624, 3.264, 22.728], [0.22, 8.514, 22.303], [2.908, 6.715, 19.115], [2.809, 10.266, 21.215], [4.18, 10.266, 22.687], [1.82, 1.46, 16.618], [1.365, 10.264, 22.736], [2.301, 1.427, 18.513], [8.495, 8.439, 16.828], [5.438, 9.234, 15.398], [2.97, 10.083, 19.082], [9.427, 6.764, 22.67], [4.18, 6.765, 22.692], [0.536, 2.559, 18.44], [4.05, 8.414, 18.559], [3.705, 10.185, 14.992], [1.783, 0.36, 14.902], [3.048, 3.281, 19.102], [9.239, 5.085, 18.58], [8.057, 3.264, 21.196], [9.334, 1.478, 18.606], [1.693, 1.515, 20.921], [9.468, 5.011, 20.718], [6.535, 2.107, 15.717], [1.695, 8.517, 20.922], [4.219, 5.018, 20.733], [8.215, 10.301, 19.064], [9.424, 10.269, 22.669], [6.94, 1.512, 20.917], [2.807, 5.158, 17.007], [9.045, 8.991, 14.623], [9.158, 7.208, 14.081], [0.27, 4.928, 17.328], [6.761, 4.519, 14.252], [8.328, 6.859, 19.031], [2.904, 7.957, 16.87], [-0.211, 5.692, 13.894], [7.89, 10.329, 11.053], [1.674, 6.595, 16.894], [0.676, 2.492, 12.711], [4.898, 2.539, 16.346], [0.804, 2.165, 14.557], [1.648, 0.59, 12.745]]}, "run_times": ["melt and quench of 2 cells with the learned potential PET-MAD, 64 runs (156 atoms): 2,168 to 6,032 s each on 4 vCPUs (AMD EPYC, Intel Xeon).", "r²SCAN relaxation, 128 runs (156 atoms): 76 to 901 s each on 16 vCPUs (AMD EPYC, Intel Xeon).", "HSE06 single point, 4 runs (156 atoms): 387 to 695 s each on 16 vCPUs (AMD EPYC)."]}